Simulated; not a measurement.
{"formula": "La2Ir4GaGe3", "space_group": "P-4m2", "property": "electric field gradients and quadrupole couplings", "method": {"name": "r²SCAN", "program": "dft", "known_error": "These runs use's own PAW data, which differ from the ground state's."}, "notes": ["The gradients are for atoms at rest. Vzz is the tensor's principal value of largest size. A coupling is the size of eQVzz/h, for the isotope's tabulated quadrupole moment Q (Stone, IAEA, INDC(NDS)-0833, 2021). A site's number counts its element's sites in the structure's order.", "Spin–orbit coupling is left out, which can move the gradients at and beside Ir. In our tests it moved some heavy elements' by next to nothing, and Bi's in Bi₂Se₃ by over half."], "caution": "Some of these results are doubtful; see the notes after them.", "values": {"sites": {"La": {"Vzz_1e21_V_per_m2": 4.17, "asymmetry": 0.1, "isotope": "139La", "quadrupole_coupling_size_MHz": 20.8, "highest_NQR_line_MHz": 4.45}, "Ir1": {"Vzz_1e21_V_per_m2": 7.21, "asymmetry": 0.0, "Vzz_axis": "along c", "isotope": "191Ir", "quadrupole_coupling_size_MHz": 142, "highest_NQR_line_MHz": 71.1}, "Ir2": {"Vzz_1e21_V_per_m2": 6.74, "asymmetry": 0.0, "Vzz_axis": "along c", "isotope": "191Ir", "quadrupole_coupling_size_MHz": 133, "highest_NQR_line_MHz": 66.5}, "Ir3": {"Vzz_1e21_V_per_m2": 13.9, "asymmetry": 0.23, "Vzz_axis": "at right angles to c", "isotope": "191Ir", "quadrupole_coupling_size_MHz": 275, "highest_NQR_line_MHz": 138}, "Ga": {"Vzz_1e21_V_per_m2": -2.59, "asymmetry": 0.0, "isotope": "69Ga", "quadrupole_coupling_size_MHz": 10.7, "highest_NQR_line_MHz": 5.36}, "Ge1": {"Vzz_1e21_V_per_m2": -4.26, "asymmetry": 0.0, "isotope": "73Ge", "quadrupole_coupling_size_MHz": 20.2, "highest_NQR_line_MHz": 3.37}, "Ge2": {"Vzz_1e21_V_per_m2": -4.89, "asymmetry": 0.07, "isotope": "73Ge", "quadrupole_coupling_size_MHz": 23.2, "highest_NQR_line_MHz": 3.86}}}, "structure": {"cell": {"a": 4.263, "c": 10.288}, "sites": [["La", "2g", 0, 0.5, 0.2539], ["Ir", "1a", 0, 0, 0], ["Ir", "1b", 0.5, 0.5, 0], ["Ir", "2g", 0, 0.5, 0.6311], ["Ga", "1c", 0.5, 0.5, 0.5], ["Ge", "1d", 0, 0, 0.5], ["Ge", "2g", 0, 0.5, 0.8715]], "relaxed_in": "r²SCAN", "starting_structure": "a calculated one from the Alexandria database"}, "ground_state": {"method": "r²SCAN", "program": "dft", "energy_above_hull_meV_per_atom": 0, "magnetic_order": "none"}, "notes_on_the_results": {"notes": ["By Löwdin's projections in the DFT code, Ir1's d orbitals hold 8.08 electrons, and dxy + dx²−y² − (dxz + dyz)/2 − dz² is −0.21, with z along the axis of Vzz; Ir2's d orbitals hold 8.07 electrons, and dxy + dx²−y² − (dxz + dyz)/2 − dz² is −0.19, with z along the axis of Vzz; Ir3's d orbitals hold 8.13 electrons, and dxy + dx²−y² − (dxz + dyz)/2 − dz² is −0.02, with z along the axis of Vzz. These counts move charge from anions to cations, so they compare only between sites with like neighbours, and to about 0.03 electron. A positive imbalance makes Vzz more positive, but uneven p orbitals, which aren't counted, often outweigh it.", "The gradient at Ir1, Ir2 and Ir3 is less sure than the known error says.", "At La, Ga, Ge1 and Ge2, a coarser mesh of k-points may change the gradient by up to a quarter, or by 0.04 × 10²¹ V/m² where it is small."]}, "run_times": {"this_property": ["r²SCAN single point with electric field gradients (10 atoms, 2,250 k-points): 3.6 min on 4 vCPUs (Intel Xeon).", "r²SCAN single point with electric field gradients on a coarser k-mesh as a check (10 atoms, 968 k-points): 78 s on 4 vCPUs (Intel Xeon).", "r²SCAN single point (10 atoms, 486 k-points): 46 s on 4 vCPUs (AMD EPYC).", "Together these used 23 vCPU-minutes."]}}